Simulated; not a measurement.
{"formula": "Bi2Te3", "space_group": "R-3m", "property": "refractive index and optical absorption", "method": {"name": "r²SCAN+rVV10 by independent particles, moved to HSE06's gap, without excitons, local fields, phonons or spin–orbit coupling", "program": "dft", "known_error": "In our test on PbTe, whose gap spin–orbit coupling nearly closes, this method falsely made it a solar cell of 28% efficiency."}, "notes": ["Local fields would lower the index and the absorption most for light polarised perpendicular to its layers. In our tests on four layered semiconductors, that index less the one within the layers was 0.2 to 0.6 too high, so a large birefringence may be half the real one, and a small one many times too small or of the wrong sign. If p, d or f levels of Bi and Te form a band edge, spin–orbit coupling mixes them, which can brighten a weak or forbidden transition, though not one that parity forbids.", "The onsets share the error of HSE06's gap. In our tests on 56 compounds of Tl, Pb or Bi, HSE06 without spin–orbit coupling missed the measured gap by 0.5 eV on average, and was usually too wide.", "The remaining notes are on the crystal's structure and ground state.", "The ground state's two gaps alone don't show whether spin–orbit coupling has inverted the bands.", "Without spin–orbit coupling, the gap in r²SCAN+rVV10 of a compound of Pb, Bi or Po can be far wider than the real one, as it is in PbTe and Bi₂Te₃.", "With spin–orbit coupling a gap in r²SCAN+rVV10 is usually too narrow, unless the bands are inverted, so it needn't be nearer the real one than the gap without."], "caution": "Some of these results are doubtful; see the notes after them.", "structure": {"cell": {"a": 4.393, "c": 31.47}, "sites": [["Bi", "6c", 0, 0, 0.3982], ["Te", "3a", 0, 0, 0], ["Te", "6c", 0, 0, 0.2141]], "relaxed_in": "r²SCAN+rVV10", "starting_structure": "a measured one from the Crystallography Open Database"}, "values": {"refractive_index_at_long_wavelengths": 4.97, "electronic_permittivity": 24.7, "refractive_index_at_589_nm": 6.97, "refractive_index_at_589_nm_by_polarisation": {"across c": 6.85, "along c": 7.41}, "birefringence_at_long_wavelengths": 0.236, "birefringence_at_589_nm": 0.561, "abbe_number": null, "onset_of_direct_absorption_at_1_per_μm_eV": 1.09, "onset_above_band_gap_eV": 0.24, "onset_of_direct_absorption_at_10_per_μm_eV": 1.4, "direct_absorption_at_589_nm_per_μm": 80, "efficiency_of_an_ideal_solar_cell_0.5_μm_thick_by_direct_absorption_percent": 23.9}, "measured": ["The measured electronic permittivity is 50, along c (quoted by Richter et al., Physica Status Solidi B, 1977).", "The measured electronic permittivity is 85, in the basal plane (quoted by Richter et al., Physica Status Solidi B, 1977).", "Measured: electronic permittivity 85 (in the basal plane).", "Measured: refractive index 9.2 (single crystal, at 11000 nm, 118 K, infrared).", "Measured: refractive index 9.2."], "ground_state": {"method": "r²SCAN+rVV10", "program": "dft", "energy_above_hull_meV_per_atom": 0, "magnetic_order": "none"}, "notes_on_the_results": {"notes": ["Spin–orbit coupling takes much of HSE06's gap, so this spectrum, which lacks it, may be far from the real one.", "Every transition is moved up by 0.16 eV, which makes the least direct gap 0.86 eV, as in HSE06. That is also its band gap.", "The transition across r²SCAN+rVV10's least direct gap, at Γ, is weak: its Kane energy 2|p|²/m is 0.53 eV, as a mean over polarisations (0.00 across c and 1.6 along c). The first transition at that point whose mean Kane energy is 1 eV or more lies 0.34 eV higher.", "The polarisations' onsets lie close together: their spread, from where one reaches 1 per μm to where all do, is 0.02 eV.", "Up to 8 eV, the mean ε₂, smoothed, has peaks of 61 at 2.3 eV and 6.1 at 7.3 eV.", "Light of 589 nm lies above the direct gap, so the index there is the real part of a complex one, which we haven't tested and which can change fast with the wavelength. The mean index doesn't rise from 656 nm to 486, where it is 7.24 and 4.63, so it has no Abbe number.", "Sunlight (AM1.5G) offers 52.2 mA/cm² above the band gap of 0.86 eV, of which a film 500 nm thick on a mirror, with no reflection at its front, absorbs 45.8. With only the radiative loss of a perfect absorber with that gap, a film's efficiency would be 23.9%.", "Spin–orbit coupling, which is left out, narrows the least direct gap by 0.67 eV, and may move the onsets by as much. A solar cell's efficiency could be far from this one.", "Spin–orbit coupling may invert these bands, which would make this spectrum's edge false.", "The remaining notes are on the crystal's structure and ground state.", "Learned potentials relaxed some other structures of this formula and put them higher, and DFT didn't calculate them, so one may still be lower."]}, "run_times": {"this_property": ["HSE06 single point with band energies (5 atoms, 100 k-points, bands at 5 k-points): 51 s on 16 vCPUs (Intel Xeon).", "r²SCAN+rVV10 single point with independent-particle optics, 2 runs (5 atoms, 242 k-points): 31 s (1 k-point for the optics, 10 empty bands) and 3.4 min (31 empty bands) on 4 vCPUs (Intel Xeon).", "Together these used 29 vCPU-minutes."]}}